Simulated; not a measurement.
{"formula": "Mn2H2I7", "space_group": "P1", "property": "electric field gradients and quadrupole couplings", "method": {"name": "r²SCAN+U+rVV10 (U = 1.7 eV on Mn)", "program": "dft", "known_error": "In our tests on 74 crystals, none a known magnet or with a U, 83 quadrupole couplings lay typically 10% from the measured ones, but small ones can be far off, and in four salts with nearly degenerate d orbitals Fe's Mössbauer splittings were mostly 1.6 to 3 times too large."}, "notes": ["The gradients are for atoms at rest. Vzz is the tensor's principal value of largest size. A coupling is the size of eQVzz/h, for the isotope's tabulated quadrupole moment Q (Stone, IAEA, INDC(NDS)-0833, 2021). A site's number counts its element's sites in the structure's order.", "Spin–orbit coupling is left out, which can move the gradients at and beside I. In our tests it moved some heavy elements' by next to nothing, and Bi's in Bi₂Se₃ by over half.", "The gradients are those of the magnetic state, whose order, uneven filling of the orbitals or slight distortion can give a site a gradient or an asymmetry that the structure's symmetry forbids. Where it makes a site's atoms differ, the largest is given. An NQR line leaves out the hyperfine field of that order, which would split it.", "Our tests had no ²H.", "The remaining notes are on the crystal's structure and ground state.", "r²SCAN+U+rVV10 can choose the wrong magnetic order, or give one to a crystal that really has none."], "caution": "Some of these results are doubtful; see the notes after them.", "values": {"sites": {"Mn1": {"Vzz_1e21_V_per_m2": -2.51, "asymmetry": 0.44, "isotope": "55Mn", "quadrupole_coupling_size_MHz": 20.0, "highest_NQR_line_MHz": 5.81}, "Mn2": {"Vzz_1e21_V_per_m2": -2.14, "asymmetry": 0.33, "isotope": "55Mn", "quadrupole_coupling_size_MHz": 17.1, "highest_NQR_line_MHz": 5.02}, "H1": {"Vzz_1e21_V_per_m2": 1.17, "asymmetry": 0.02, "isotope": "2H", "quadrupole_coupling_size_MHz": 0.081, "highest_NQR_line_MHz": 0.061}, "H2": {"Vzz_1e21_V_per_m2": 1.31, "asymmetry": 0.01, "isotope": "2H", "quadrupole_coupling_size_MHz": 0.09, "highest_NQR_line_MHz": 0.068}, "I1": {"Vzz_1e21_V_per_m2": -24.9, "asymmetry": 0.69, "Vzz_axis": "at 88° to its shortest bond (to Mn)", "isotope": "127I", "quadrupole_coupling_size_MHz": 414, "highest_NQR_line_MHz": 115}, "I2": {"Vzz_1e21_V_per_m2": 64.1, "asymmetry": 0.04, "Vzz_axis": "towards a neighbouring Mn", "isotope": "127I", "quadrupole_coupling_size_MHz": 1066, "highest_NQR_line_MHz": 320}, "I3": {"Vzz_1e21_V_per_m2": 35.1, "asymmetry": 0.94, "Vzz_axis": "towards a neighbouring Mn", "isotope": "127I", "quadrupole_coupling_size_MHz": 583, "highest_NQR_line_MHz": 156}, "I4": {"Vzz_1e21_V_per_m2": 80.6, "asymmetry": 0.33, "Vzz_axis": "towards a neighbouring H", "isotope": "127I", "quadrupole_coupling_size_MHz": 1342, "highest_NQR_line_MHz": 394}, "I5": {"Vzz_1e21_V_per_m2": -37.5, "asymmetry": 0.66, "Vzz_axis": "at 90° to its shortest bond (to Mn)", "isotope": "127I", "quadrupole_coupling_size_MHz": 623, "highest_NQR_line_MHz": 174}, "I6": {"Vzz_1e21_V_per_m2": -39.1, "asymmetry": 0.31, "Vzz_axis": "at 86° to the line to its nearest atom, an H", "isotope": "127I", "quadrupole_coupling_size_MHz": 651, "highest_NQR_line_MHz": 192}, "I7": {"Vzz_1e21_V_per_m2": 86.5, "asymmetry": 0.06, "Vzz_axis": "towards a neighbouring H", "isotope": "127I", "quadrupole_coupling_size_MHz": 1439, "highest_NQR_line_MHz": 431}}}, "structure": {"cell": {"a": 7.056, "b": 7.069, "c": 7.491, "alpha": 94.55, "beta": 78.55, "gamma": 77.8}, "sites": [["Mn", "1a", 0, 0, 0], ["Mn", "1a", 0.4134, 0.255, 0.1028], ["H", "1a", 0.2723, 0.59, 0.5187], ["H", "1a", 0.862, 0.602, 0.7182], ["I", "1a", 0.071, 0.1893, 0.3234], ["I", "1a", 0.2139, 0.6253, 1.0243], ["I", "1a", 0.3282, 0.0663, 0.7777], ["I", "1a", 0.5056, 0.4641, 0.4449], ["I", "1a", 0.6554, 0.9082, 0.1688], ["I", "1a", 0.7663, 0.3278, 0.8997], ["I", "1a", 0.9235, 0.7785, 0.6058]], "relaxed_in": "r²SCAN+U+rVV10 (U = 1.7 eV on Mn)", "starting_structure": "a calculated one from the Alexandria database"}, "ground_state": {"method": "r²SCAN+U+rVV10", "program": "dft", "energy_above_hull_meV_per_atom": 77, "magnetic_order": "ferromagnetic", "kind_of_order_is_decided_in_this_method": false}, "notes_on_the_results": {"notes": ["By Löwdin's projections, I2's p orbital along the axis of Vzz holds 1.59 electrons, and the two across it 1.94 each on average; I4's p orbital along the axis of Vzz holds 1.26 electrons, and the two across it 1.93 each on average; I7's p orbital along the axis of Vzz holds 1.23 electrons, and the two across it 1.91 each on average. These counts move charge from anions to cations, so they compare only between sites with like neighbours, and to about 0.03 electron. In our tests such counts followed large changes of a gradient, but not always those of about 10%.", "At Mn1, Mn2, H1 and H2, a coarser mesh of k-points may change the gradient by up to a quarter, or by 0.04 × 10²¹ V/m² where it is small.", "Where the asymmetry is near 1, Vzz's sign and axis say little.", "The remaining notes are on the crystal's structure and ground state.", "The crystal's relaxation moved far from the starting structure.", "The magnetic order is undecided, since the lowest states are too close to rank with confidence.", "The electrons with a U may settle in several states, and this is the lowest that a search found in this cell.", "The crystal comes out as a metal with its U, which suits insulators: a U favours moments, and an order of charges or orbitals that would open a gap can be missed.", "Spin–orbit coupling takes the ground state's density of states at the Fermi level from 0.18 to 0.31 per eV per atom."]}, "run_times": {"this_property": ["r²SCAN+U+rVV10 single point with electric field gradients, 2 runs (11 atoms, spin-polarised): 6.4 min (280 k-points) and 8.6 min (588 k-points) on 16 vCPUs (Intel Xeon).", "r²SCAN+U+rVV10 single point (11 atoms, 336 k-points, spin-polarised): 6.8 min on 16 vCPUs (Intel Xeon).", "Together these used 5.8 vCPU-hours."]}}